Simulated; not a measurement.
{"series": "The resistance of grain boundaries in HfN (rock salt): the misorientation of the (310) twin, on other planes through [001]", "what_changes": "the plane's inclination to (310). A member keeps its usual name, which may be another description of the same boundary.", "about": "These values are gathered from the members' own records, and the series may have further members that aren't given here. A pair of members is compared in the methods that have both. The methods disagree on it if two put it in opposite orders, each by more than any stated margin, and it's otherwise too close to tell if one is within that margin. Signs are counted likewise. A percentage is null where the mean size is within the margin. Agreement between methods doesn't show that they're right.", "quantities": [{"quantity": "the specific resistance at 300 K, in fΩ m²", "methods_and_checks": [{"for": ["Σ5 (310)[001] symmetric tilt boundary, at 0.0°"], "about": "Landauer transmission from plane-wave DFT, in r²SCAN, PBEsol and LAK (the meta-GGA of Lebeda, Aschebrock and Kümmel), across one flat, ordered boundary that r²SCAN relaxed from potentials' proposals. The resistance leaves out the perfect crystals' ballistic one. We found no usable measurement of the resistance of a boundary or fault in such a compound. On elemental metals' clean boundaries this method missed its lab check, as in earlier studies, since real polycrystals resisted up to several times as much."}, {"for": ["Σ5 (210)[001] symmetric tilt boundary, at 45.0°"], "about": "Landauer transmission from plane-wave DFT, in r²SCAN, PBEsol, LAK (the meta-GGA of Lebeda, Aschebrock and Kümmel) and PBEsol+SOC (with spin–orbit coupling), across one flat, ordered boundary that r²SCAN relaxed from potentials' proposals. The resistance leaves out the perfect crystals' ballistic one. We found no usable measurement of the resistance of a boundary or fault in such a compound. On elemental metals' clean boundaries this method missed its lab check, as in earlier studies, since real polycrystals resisted up to several times as much."}], "members": [{"member": "Σ5 (310)[001] symmetric tilt boundary, at 0.0°", "note": "Few or none of the search's random starts led straight to this form, so a lower one may well exist. In the transmission's longer slab r²SCAN leaves a force of 0.36 eV/Å on a relaxed atom.", "r²SCAN": 1.92, "PBEsol": 1.81, "LAK": 1.96}, {"member": "Σ5 (210)[001] symmetric tilt boundary, at 45.0°", "note": "In the transmission's longer slab r²SCAN leaves a force of 0.18 eV/Å on a relaxed atom.", "r²SCAN": 1.05, "PBEsol": 0.898, "LAK": 1.13, "PBEsol+SOC": 0.925}], "agreement": {"margin": 0.02, "all methods": {"on_each_member's_sign": {"agree": 2, "disagree": 0}, "on_each_pair's_order": {"agree": 1, "disagree": 0}}, "PBEsol against r²SCAN": {"on_each_member's_sign": {"agree": 2, "disagree": 0}, "on_each_pair's_order": {"agree": 1, "disagree": 0}, "mean_difference": -0.131, "mean_absolute_difference_as_percent_of_the_mean_size": 8.8, "mean_absolute_difference_in_changes_between_members_as_percent_of_their_mean_size": 4.8}, "LAK against r²SCAN": {"on_each_member's_sign": {"agree": 2, "disagree": 0}, "on_each_pair's_order": {"agree": 1, "disagree": 0}, "mean_difference": 0.06, "mean_absolute_difference_as_percent_of_the_mean_size": 4.0, "mean_absolute_difference_in_changes_between_members_as_percent_of_their_mean_size": 4.6}}}]}